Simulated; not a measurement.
{"formula": "ErZn2", "space_group": "Imma", "property": "plasma frequency and Fermi velocity", "method": {"name": "r²SCAN", "program": "Our DFT code and BoltzTraP2 26.3.1", "known_error": "In our tests on 28 metals, its plasma frequencies missed the measured ones by 13% in the median and were mostly too high, most of all in the magnets Fe and FeSn, at 1.7 and 2.6 times the measured."}, "notes": ["BoltzTraP2 interpolated the bands from 712 irreducible k-points. The sums over the Fermi surface are at 300 K, without spin–orbit coupling. The plasma frequency is Drude's, unscreened. All electrons are taken to have one mean free path λ, which isn't calculated. Correlations that make electrons heavier are left out.", "The remaining notes are on the crystal's structure and ground state.", "Er is calculated as trivalent, with its 4f electrons held in the core, so their moment and levels are left out. Its PAW file is pslibrary's, regenerated with an added f projector that was set by agreement with VASP."], "caution": "The crystal's structure or ground state is in some doubt; see the notes after the results.", "structure": {"cell": {"a": 4.389, "b": 6.957, "c": 7.489}, "sites": [["Er", "4e", 0, 0.25, 0.0277], ["Zn", "8h", 0, 0.0415, 0.666]], "relaxed_in": "r²SCAN", "starting_structure": "a calculated one from the Materials Project"}, "values": {"plasma_frequency_eV": 4.36, "rms_fermi_velocity_1e5_m_per_s": 5.45, "resistivity_times_mean_free_path_1e-16_ohm_m2": 14.9, "lowest_plasma_frequency_eV": 3.75, "highest_plasma_frequency_eV": 5.03, "resistivity_times_mean_free_path_along_best_axis_1e-16_ohm_m2": 12.5, "resistivity_times_mean_free_path_along_worst_axis_1e-16_ohm_m2": 19.2}, "ground_state": {"method": "r²SCAN", "program": "our DFT code", "energy_above_hull_meV_per_atom": 0, "magnetic_order_without_4f_moments": "none"}, "notes_on_the_results": {"notes": ["The plasma frequency is 5.03 eV along a, 4.20 along b and 3.75 along c, with a root mean square of 4.36.", "The resistivity times λ is 12.5 × 10⁻¹⁶ Ω m² along a, 14.4 along b and 19.2 along c, with a harmonic mean of 14.9.", "The remaining notes are on the crystal's structure and ground state.", "Learned potentials relaxed some other structures of this formula and put them higher, and DFT didn't calculate them, so one may still be lower."]}, "run_times": {"this_property": ["Our DFT code, r²SCAN single point with band energies (6 atoms, 384 k-points, bands at 120 k-points): 18 s on 4 vCPUs (AMD EPYC).", "Our DFT code, r²SCAN single point with band energies, 4 runs (6 atoms, 384 k-points): from 6 s (bands at 317 k-points) to 11 s (bands at 320 k-points) on 16 vCPUs, summing to 34 s.", "BoltzTraP2, band interpolation and Boltzmann transport, 3 runs (6 atoms, 5 bands): from 6 s (120 irreducible k-points) to 8 s (712 irreducible k-points) on 4 vCPUs (Intel Xeon), summing to 22 s.", "Together these used 12 vCPU-minutes."]}}